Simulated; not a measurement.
{"formula": "Y2ZnS4", "space_group": "Pnma", "property": "point defect", "of": {"defect": "V on Zn's site"}, "method": {"name": "r²SCAN supercell at one k-point, searched from several starting structures in PBEsol, corrected for its size, and set against HSE06's band edges", "program": "VASP 6.6.1, with our DFT code for the band edges and the permittivity, and pydefect 0.10.1 for the correction", "known_error": "Twenty-nine levels of Ti to Cu, nearly all in tetrahedral semiconductors, were 0.2 eV from measured ones on average, but both in gaps of over 3.5 eV were 0.8 too high; formation energies were 0.5 eV off for Schottky and Frenkel pairs, nearly all in halides, and a like calculation of neutral oxygen vacancies was 0.8 eV off."}, "notes": ["Charges from +3 to −3 were calculated, in a supercell of 56 atoms whose images lie 10.1 Å apart. There, at one mean-value k-point, away from Γ, VASP relaxed 36 defect structures with PBEsol, and then, with r²SCAN, the best at each charge that the defect held. A relaxation stops, often at its first step in the second functional, once it is predicted to gain under 4 meV more in the first or 8 meV in the second, and that gain is counted. One that runs out of steps may have up to 50 meV left. The size correction (after Kumagai and Oba) uses a static permittivity of 11.8 to 14.0 by axis.", "The remaining notes are on the crystal's structure and ground state.", "The gap in r²SCAN is typically 20 to 30% too narrow, by our tests."], "caution": "Some of these results are doubtful; see the notes after them.", "values": {"host_band_gap_eV": 3.38, "stable_charges": [3, 2, 1, 0, -1], "further_charges_may_be_stable": true, "transition_levels": [{"charges": "+3/+2", "above_valence_band_eV": 0.3, "below_conduction_band_eV": 3.08}, {"charges": "+2/+1", "above_valence_band_eV": 0.66, "below_conduction_band_eV": 2.72}, {"charges": "+1/0", "above_valence_band_eV": 1.98, "below_conduction_band_eV": 1.4}, {"charges": "0/-1", "above_valence_band_eV": 3.14, "below_conduction_band_eV": 0.24}], "formation_energy_with_fermi_level_at_valence_band_top_eV": {"+3": -2.01, "+2": -1.7, "+1": -1.04, "0": 0.94, "-1": 4.08, "-2": 7.63, "-3": 11.56}, "formation_energy_with_fermi_level_in_mid_gap_eV": 0.65, "growth_for_these_energies": {"favours_the_defect": "most", "chemical_potentials_from_elements_at_0_K_eV": {"V": -1.45, "Zn": -0.77}, "in_equilibrium_with": ["the phases into which the crystal would decompose, in its place", "solid ZnS from the Materials Project", "solid VS from the Materials Project"]}, "unpaired_electrons": {"+3": 0, "+2": 1, "+1": 2, "0": 3, "-1": 4}, "capture_of_a_carrier": {"charge_before": 0, "captures": "hole", "zero_phonon_line_eV": 1.98, "relaxation_energy_eV": 0.57, "mean_phonon_energy_meV": 35, "huang_rhys_factor": 16.4, "classical_barrier_to_nonradiative_capture_eV": 0.86, "emission_peak_if_radiative_eV": 1.41, "emission_width_at_300_K_eV": 0.44}}, "structure": {"cell": {"a": 13.518, "b": 7.892, "c": 6.306}, "sites": [["Y", "4a", 0, 0, 0], ["Y", "4c", 0.2336, 0.25, 0.4947], ["Zn", "4c", 0.4081, 0.25, 0.912], ["S", "4c", 0.0687, 0.25, 0.7414], ["S", "4c", 0.4096, 0.25, 0.2738], ["S", "8d", 0.1679, 0.5158, 0.2463]], "relaxed_in": "r²SCAN", "starting_structure": "a calculated one from the Materials Project"}, "ground_state": {"method": "r²SCAN", "program": "our DFT code", "energy_above_hull_meV_per_atom": 17, "magnetic_order": "none"}, "notes_on_the_results": {"notes": ["Aligned by the mean electrostatic potential, HSE06's valence-band top lies 0.39 eV below r²SCAN's, and its conduction-band bottom 0.21 eV above r²SCAN's, whose gap is 2.78 eV with the supercell's settings. Unless it is said below, a deep level stays put while those edges move, so its depth changes by that edge's shift.", "At a charge of +3, it has 4 S at 2.15 to 2.18 Å, where Zn had 4 S at 2.28 to 2.38 Å. At a charge of +2, with one unpaired electron and 87% of the atoms' spin on one V, it has 4 S at 2.23 Å, where Zn had 4 S at 2.28 to 2.38 Å. At a charge of +1, with two unpaired electrons and 93% of the atoms' spin on one V, it has 4 S at 2.31 Å, where Zn had 4 S at 2.28 to 2.38 Å. At a charge of 0, with three unpaired electrons and 91% of the atoms' spin on one V, it has 4 S at 2.39 Å, where Zn had 4 S at 2.28 to 2.38 Å. At a charge of −1, with four unpaired electrons and 81% of the atoms' spin on one V, it has 4 S at 2.42 Å, where Zn had 4 S at 2.28 to 2.38 Å.", "These energies put the crystal 17 meV per atom above its competing phases of other formulas, which is within the functional's error, so it is taken as level with them, which narrows the chemical potentials' range or fixes them.", "At a charge of 0 the defect can capture a hole from the valence-band top, which frees 1.98 eV. The atoms then move, by 2.0 amu^½ Å in mass-weighted distance, and give 0.57 eV to phonons, so the emission peaks at 1.41 eV. Of that relaxation, 0.19 eV is the correction for the cell's size, mostly for the ions' polarisation beyond it. The motion and its forces are only those within the cell. By the forces that set off that motion, the phonons' mean energy is 35 meV, and so the Huang–Rhys factor is 16. That makes the band 0.33 eV wide at half its height in the cold, and 0.44 eV at 300 K. The two states' parabolas cross 0.86 eV up, which is the classical barrier to capture without light. Any error in HSE06's gap passes into these energies. Stiff modes rule the phonons' mean energy, so the Huang–Rhys factor is a lower bound. This isn't the light of a transition within V's own d or f shells, which wasn't calculated. In our tests in GaN, this method's emission peaks were 0.15 to 0.9 eV too low.", "Where V has a partly filled d or f shell, its levels are less sure, since r²SCAN misplaces such a shell. At a charge of −3 a state with two unpaired electrons lay lowest in PBEsol, but had some of its charge in a band. So the one that was kept, with four unpaired electrons, may be an excited state, and that charge more stable than it seems.", "With the Fermi level less than 1.04 eV above the valence-band top its energy is below zero, so it would form until it had pushed the Fermi level back.", "The level (+3/+2) lies inside r²SCAN's own valence band, and would leave the gap if it moved with that edge to HSE06's. Only the nearest neighbours are listed, so longer bonds may be left out. HSE06 often makes so wide a gap too narrow, by a few tenths of an eV or, in the widest, by over 2 eV, so levels may lie further from one edge or both than is given, and one just inside the true gap may be missed. The edges' error also passes into the formation energies of charged states, and of those with a shallow or localised carrier.", "The remaining notes are on the crystal's structure and ground state.", "Learned potentials relaxed some other structures of this formula and put them higher, and DFT didn't calculate them, so one may still be lower."]}, "run_times": {"this_property": ["Our DFT code, r²SCAN single point (28 atoms, 18 k-points): 12 s on 4 vCPUs (AMD EPYC 9R45).", "Our DFT code, HSE06 single point (28 atoms, 18 k-points): 1.9 min on 32 vCPUs (AMD EPYC).", "Our DFT code, r²SCAN single point with band energies (28 atoms, 32 k-points, bands at 4 k-points): 35 s on 4 vCPUs (Intel Xeon 6975P-C).", "Our DFT code, r²SCAN DFPT Γ-point phonons, permittivity and Born charges with their ground state (28 atoms, 24 k-points, further k-points of its own for the field's response): 6.5 min on 16 vCPUs (AMD EPYC).", "pydefect, finite-size charge corrections, 41 runs: 2 to 4 s each on 4 vCPUs, summing to 91 s.", "Its runs, timed or not, include those on the perfect crystal, and any on an element, but not those behind its hull of competing phases."]}}